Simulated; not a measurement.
{"formula": "Mg2PdZn2", "space_group": "C2/c", "property": "relaxed structure and formation energy", "method": {"name": "r²SCAN", "program": "dft", "known_error": "On alloys and other crystals with few anions or none in our tests, it missed measured formation enthalpies by 0.05 eV per atom and volumes by 1.5% on average. Its competing phases and elements may have used any of our builds. Put on one zero, their energies agreed within 0.13 meV per atom in nine of ten, but about one magnetic run in fifty ended in another state."}, "notes": ["A learned potential took the relaxation's first steps, and DFT finished it. No distortion of lower symmetry was looked for, except any that an order of spins or orbitals brings, so the crystal may be unstable against one.", "The hull is built from a list of measured and predicted phases of these elements, in the same method. Most of those were relaxed by a learned potential and then loosely by DFT, which in a few left the potential's cell as it was.", "In our tests the cohesive energies of 22 transition metals missed by 0.4 eV per atom on average, and a compound carries its elements' errors in proportion.", "The states at the Fermi level are averaged over about 0.1 eV.", "The formation energy is relative to hcp Mg, fcc Pd (ferromagnetic in r²SCAN, unlike the real metal; the moments lower that metal by about 10 meV per Pd atom) and hcp Zn.", "Our list of phases has no other structure of this formula, so none was compared."], "values": {"formation_energy_eV_per_atom": -0.345, "energy_above_hull_meV_per_atom": 89, "cohesive_energy_eV_per_atom": 2.44, "band_gap_eV": 0.0, "states_at_fermi_level_per_eV_per_atom": 0.31, "unenhanced_sommerfeld_coefficient_mJ_per_K2_per_mol_of_atoms": 0.74, "density_g_per_cm3": 5.74, "volume_Å3_per_atom": 16.53, "magnetic_order": "none", "dimensions_of_bonding": 3, "is_polar": false, "nearest_neighbours_Å": {"Pd–Zn": 2.59, "Mg–Zn": 2.75}, "neighbours": {"Mg": "6 Zn at 2.75 to 3.01 Å, 3 Pd (2 at 2.80 and 1 at 2.94 Å) and 3 Mg (1 at 3.17 and 2 at 3.18 Å)", "Pd": "4 Zn (2 at 2.59 and 2 at 2.62 Å) and 6 Mg (4 at 2.80 and 2 at 2.94 Å)", "Zn": "2 Pd at 2.59 and 2.62 Å, 3 Zn (1 at 2.68, 1 at 2.72 and 1 at 3.12 Å) and 6 Mg at 2.75 to 3.01 Å"}, "lowest_mixture_of_other_formulas": [{"formula": "Mg2PdZn3", "space_group": "R-3m", "share_of_atoms": 0.6, "formation_energy_eV_per_atom": -0.409, "structure_is_from": "Alexandria"}, {"formula": "Mg2PdZn", "space_group": "Cmcm", "share_of_atoms": 0.4, "formation_energy_eV_per_atom": -0.471, "structure_is_by_analogy": true}], "energy_above_that_mixture_meV_per_atom": 89}, "structure": {"cell": {"a": 9.208, "b": 5.307, "c": 7.187, "beta": 109.74}, "sites": [["Mg", "8f", 0.1707, 0.1196, 0.1392], ["Pd", "4e", 0, 0.7468, 0.25], ["Zn", "8f", 0.1116, 0.3564, 0.4683]], "relaxed_in": "r²SCAN", "before_relaxation": {"source": "a calculated one from the Alexandria database", "space_group": "C2/c", "cell": {"a": 9.168, "b": 5.381, "c": 7.338, "beta": 109.02}, "sites": [["Mg", "8f", 0.1685, 0.1203, 0.1396], ["Pd", "4e", 0, 0.7446, 0.25], ["Zn", "8f", 0.1145, 0.3593, 0.4721]]}}, "notes_on_the_results": {"notes": ["No lower state came from starting with parallel spins."]}, "run_times": {"relaxation_and_ground_state": ["The learned potential PET-MAD, first guess at the structure, which DFT may not use (10 atoms): 10 s on 4 vCPUs (Intel Xeon).", "r²SCAN single point, 2 runs (10 atoms): 6 s (192 k-points, light settings) and 7 s (75 k-points, spin-polarised) on 4 vCPUs (AMD EPYC).", "r²SCAN single point, 3 runs (10 atoms): from 7 s (192 k-points, spin-polarised, light settings) to 8 s (540 k-points) on 16 vCPUs (AMD EPYC), summing to 22 s.", "r²SCAN relaxation, 2 runs (10 atoms): 12 s (240 k-points, 7 steps) and 21 s (540 k-points, 5 steps) on 16 vCPUs (AMD EPYC).", "r²SCAN single point with band energies (10 atoms, 288 k-points, bands at 388 k-points): 15 s on 16 vCPUs (AMD EPYC).", "Together these used 20 vCPU-minutes."]}}